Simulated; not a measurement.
{"formula": "YGa", "space_group": "Cmcm", "property": "relaxed structure and ground state", "method": {"name": "r²SCAN", "program": "dft", "in_general": "The crystal is relaxed with density functional theory in a plane-wave PAW code, using r²SCAN, a meta-GGA functional, with spin. DFT starts from a learned potential's guess (PET-MAD or PET-OMat) where that lies near the starting structure, and from the starting structure too where the guess goes far. A few collinear magnetic orders are tried wherever a moment survives, and the relaxation keeps the starting symmetry unless such an order lowers it. All this is at 0 K, for perfectly ordered crystals, without zero-point energy, spin–orbit coupling, a Hubbard U or long-range dispersion forces."}, "caution": "Some of these results are doubtful; see the notes after them.", "structure": {"cell": {"a": 4.32, "b": 10.872, "c": 4.07}, "sites": [["Y", "4c", 0, 0.1394, 0.25], ["Ga", "4c", 0, 0.4261, 0.25]], "relaxed_in": "r²SCAN", "starting_structure": "a measured one from the Crystallography Open Database", "before_relaxation": {"space_group": "Cmcm", "cell": {"a": 4.302, "b": 10.86, "c": 4.073}, "sites": [["Y", "4c", 0, 0.138, 0.25], ["Ga", "4c", 0, 0.417, 0.25]]}}, "values": {"volume_Å3_per_atom": 23.9, "density_g_per_cm3": 5.51, "formation_energy_eV_per_atom": -0.764, "cohesive_energy_eV_per_atom": 4.24, "band_gap_eV": 0.0, "magnetic_order": "ferromagnetic", "net_spin_moment_μB_per_formula_unit": 0.26, "largest_atomic_spin_moment_μB": 0.1}, "measured": ["Measured at an unlisted temperature: a = 4.302 Å, b = 10.860 Å and c = 4.073 Å (Schob and Parthé, Acta Crystallographica 19, 214, 1965; COD 2310244). The relaxed volume is 0.5% larger. In the measured cell, the relaxed fractional coordinates put every atom within 0.10 Å of its measured place."], "notes_on_the_results": {"notes": ["Relaxed YGa: space group Cmcm, 4 atoms in the primitive cell, 23.90 Å³ per atom, 5.51 g/cm³", "Neighbours: Y has 7 Ga (4 at 3.05, 1 at 3.12 and 2 at 3.17 Å) and 6 Y (2 at 3.65 and 4 at 3.82 Å). Ga has 2 Ga at 2.59 Å (103° apart) and 7 Y (4 at 3.05, 1 at 3.12 and 2 at 3.17 Å).", "Formation energy: −0.764 eV per atom, from hcp Y (space group P6_3/mmc, ferromagnetic in r²SCAN, unlike the real metal; the moments lower it by about 40 meV per atom) and α-Ga (space group Cmce).", "Magnetism: ferromagnetic, with a net moment of 0.26 μB per formula unit (μ₀M = 0.063 T). The moments within atomic spheres, whose radii are about 0.4 of each atom's shortest bond and so grow with it, are Y 0.10 μB. DFT often gives a metal weak moments that the real one lacks, so these may not be real.", "This is the lowest state found from seven collinear starts. On the structure relaxed from parallel spins, rougher runs with fewer k-points give the states these energies in meV per Y: parallel, 0; no moments, +12.2. With each relaxed and with the full k-points, the best other state lies 11.2 meV per Y higher.", "Band gap (r²SCAN): none, so it is a metal. The density of states at the Fermi level, averaged over about 0.1 eV, is 0.53 per eV per atom. Its spin polarisation is 42%, in favour of the majority spin."]}, "run_times": {"this_calculation": ["r²SCAN single point, 9 runs: from 6 s (4 atoms, 120 k-points, spin-polarised) to 25 s (4 atoms, 320 k-points, spin-polarised, light settings) on 4 vCPUs, summing to 1.9 min.", "r²SCAN single point, 2 runs (8 atoms, spin-polarised, light settings): 10 s (192 k-points) and 11 s (256 k-points) on 16 vCPUs (Intel Xeon).", "r²SCAN relaxation, 3 runs (4 atoms, 5 steps): from 9 s (400 k-points, spin-polarised) to 29 s (2,160 k-points, spin-polarised) on 16 vCPUs, summing to 50 s.", "r²SCAN relaxation (4 atoms, 400 k-points, 4 steps): 13 s on 4 vCPUs (Intel Xeon).", "r²SCAN single point with band energies (4 atoms, 2,160 k-points, bands at 347 k-points, spin-polarised): 22 s on 16 vCPUs (Intel Xeon).", "Together these used 33 vCPU-minutes."]}}